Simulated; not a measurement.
{"formula": "V12Ga3Si", "space_group": "Pmmm", "property": "a calculation that gave no result", "of": {"calculation": "small strains"}, "method": {"name": "small strains, for the crystal as relaxed in r²SCAN", "program": "The DFT code for the ground state"}, "notes": ["The remaining notes are on the crystal's structure and ground state.", "r²SCAN can give a metal moments that are too large, or that the real one lacks, and can choose the wrong order."], "caution": "The crystal's structure or ground state is in some doubt; see the notes after the results.", "structure": {"cell": {"a": 4.762, "b": 4.752, "c": 9.503}, "sites": [["V", "2i", 0.2496, 0, 0], ["V", "2j", 0.2583, 0, 0.5], ["V", "2r", 0, 0.5, 0.125], ["V", "2r", 0, 0.5, 0.3762], ["V", "4v", 0.5, 0.2519, 0.257], ["Ga", "1f", 0.5, 0.5, 0], ["Ga", "2q", 0, 0, 0.2516], ["Si", "1h", 0.5, 0.5, 0.5]], "relaxed_in": "r²SCAN", "starting_structure": "a calculated one from the Alexandria database"}, "ground_state": {"method": "r²SCAN", "program": "dft", "energy_above_hull_meV_per_atom": 31, "magnetic_order": "antiferromagnetic"}, "notes_on_the_results": {"notes": ["A strained cell's electrons did not reach self-consistency.", "The remaining notes are on the crystal's structure and ground state.", "In its magnetic order, a distortion shifts atoms by up to 0.01 Å, which is averaged out in the structure that is given."]}, "run_times": {"this_calculation": ["r²SCAN relaxation in a fixed cell for the elastic constants, 6 runs (32 atoms, 396 k-points, spin-polarised): from 4.2 min (7 steps) to 82 min (19 steps) on 16 vCPUs, summing to 1.8 h.", "r²SCAN relaxation in a fixed cell for the elastic constants (32 atoms, 396 k-points, spin-polarised, 6 steps): 4.3 h on 16 vCPUs (Intel Xeon).", "r²SCAN single point for the elastic constants (32 atoms, 396 k-points, spin-polarised): 3.9 min on 16 vCPUs (Intel Xeon).", "r²SCAN relaxation in a fixed cell for the elastic constants, with its SCF unconverged, 4 runs (32 atoms, 396 k-points, spin-polarised): 74 to 88 min each on 16 vCPUs, summing to 5.5 h.", "Together these used 186 vCPU-hours."]}}